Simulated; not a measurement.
{"formula": "Bi2S3", "space_group": "Pnma", "property": "the elastic constants, and the bulk, shear and Young's moduli", "method": {"name": "small strains, starting from the crystal as relaxed in vdW-DF2", "program": "VASP 6.6.1", "run_in": "vdW-DF2", "as_run": ["VASP strained the relaxed crystal, in vdW-DF2."], "by_quantity": ["elastic constant C₁₁, elastic constant C₁₂, elastic constant C₁₃, elastic constant C₃₃, elastic constant C₄₄, elastic constant C₆₆: vdW-DF2; from a calculation that gave no moduli"], "in_general": "The cell is strained slightly along each independent direction, its atoms are relaxed, and the elastic constants are read from the stresses, in the ground state's own method and magnetic order. The moduli are Hill's means for a dense polycrystal at 0 K. They say how a perfect crystal gives at first, and nothing of when it yields or breaks. Our DFT code, VASP or ABINIT gives the forces and stresses, and our own scripts fit the constants to them. Outside our DFT code they also relax the atoms, and they correct VASP's stress for its cutoff."}, "notes": ["VASP strained the relaxed crystal, in vdW-DF2."], "values": {"bulk_modulus_in_GPa": null, "shear_modulus_in_GPa": null, "Young's_modulus_in_GPa": null}, "structure": {"cell": {"a": 12.056, "b": 4.149, "c": 11.577}, "sites": [["Bi", "4c", 0.0201, 0.25, 0.1715], ["Bi", "4c", 0.3471, 0.25, 0.9635], ["S", "4c", 0.0495, 0.25, 0.6296], ["S", "4c", 0.2103, 0.25, 0.3091], ["S", "4c", 0.3796, 0.25, 0.5556]], "relaxed_in": "vdW-DF2", "starting_structure": "a measured one from the Crystallography Open Database"}, "notes_on_the_results": {"notes": ["Elastic constants in GPa (atoms relaxed under strains of about 1%, x along a and y in the plane of a and b): C₁₁ = 24.0, C₁₂ = 14.6, C₁₃ = 14.7, C₂₂ = 72.4, C₂₃ = 18.2, C₃₃ = 46.2, C₄₄ = 22.0, C₅₅ = 14.8, C₆₆ = −3.4.", "The crystal is mechanically unstable, and has no moduli: the strain ε₆ lowers its energy."], "on_the_method": {"caveats": ["The crystal is mechanically unstable, and has no moduli: the strain ε₆ lowers its energy."]}}, "run_times": {"this_calculation": ["The learned potential PET-OMat, finite-difference Hessian to precondition DFT's relaxation, 7 runs (20 atoms): 12 to 15 s each on 4 vCPUs (AMD EPYC), summing to 98 s.", "VASP, vdW-DF2 relaxation in a fixed cell for the elastic constants, 7 runs (20 atoms, 32 k-points): from 6.1 min (3 steps) to 18 min (8 steps) on 32 vCPUs, summing to 84 min.", "Together these used 45 vCPU-hours."]}}